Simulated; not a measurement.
{"formula": "LiCl", "space_group": "Fm-3m", "property": "relaxed structure and ground state", "method": {"name": "rev-vdW-DF2", "program": "VASP 6.6.1", "in_general": "The crystal is relaxed with density functional theory in VASP, a plane-wave PAW code, using rev-vdW-DF2, a nonlocal van der Waals functional, with spin. DFT starts from a learned potential's guess (PET-MAD or PET-OMat) where that lies near the starting structure, and from the starting structure too where the guess goes far. A few collinear magnetic orders are tried wherever a moment survives, and the relaxation keeps the starting symmetry unless such an order lowers it. All this is at 0 K, for perfectly ordered crystals, without zero-point energy, spin–orbit coupling or a Hubbard U. VASP gives the energies, forces and stresses, and our own optimiser moves the atoms and the cell, with the stress corrected for the finite cutoff."}, "structure": {"cell": {"a": 5.1}, "sites": [["Li", "4a", 0, 0, 0], ["Cl", "4b", 0.5, 0.5, 0.5]], "relaxed_in": "rev-vdW-DF2", "starting_structure": "a measured one from the Crystallography Open Database", "before_relaxation": {"space_group": "Fm-3m", "cell": {"a": 5.143}, "sites": [["Li", "4a", 0, 0, 0], ["Cl", "4b", 0.5, 0.5, 0.5]]}}, "values": {"volume_Å3_per_atom": 16.58, "density_g_per_cm3": 2.12, "formation_energy_eV_per_atom": -2.002, "band_gap_eV": 6.39, "least_direct_gap_eV": 6.39, "magnetic_order": "none"}, "measured": ["Measured at an unlisted temperature: a = 5.143 Å (Physikalische Zeitschrift 24, 209, 1923; COD 1010326). Cells that old were often given in kX units, and so may be 0.2% too short. The relaxed volume is 2.5% smaller."], "notes_on_the_results": {"notes": ["Relaxed LiCl: space group Fm-3m, 2 atoms in the primitive cell, 16.58 Å³ per atom, 2.12 g/cm³", "Neighbours: Li has 6 Cl at 2.55 Å [LiCl₆ octahedron]. Cl has 6 Li at 2.55 Å. The shortest Li–Li distance is 3.61 Å.", "Formation energy: −2.002 eV per atom, from bcc Li (space group Im-3m) and Cl₂ molecules.", "Magnetism: no moments survive from a start with parallel spins.", "Band gap (rev-vdW-DF2): 6.39 eV, direct, at Γ. The valence bands are as high at a point near k = (0.17, 0.17, 0), to within 0.01 eV. Here k is in the reciprocal axes of the conventional cell."]}, "run_times": {"this_calculation": ["VASP, rev-vdW-DF2 single point, 2 runs (2 atoms): 8 s (8×8×8 k-mesh) and 9 s (5×5×5 k-mesh, spin-polarised, light settings) on 16 vCPUs (Intel Xeon).", "The learned potential PET-OMat, finite-difference Hessian to precondition DFT's relaxation (2 atoms): 9 s on 4 vCPUs (AMD EPYC).", "VASP, rev-vdW-DF2 relaxation (2 atoms, 5×5×5 k-mesh, 3 steps): 13 s on 16 vCPUs (AMD EPYC).", "VASP, rev-vdW-DF2 single point with band energies (2 atoms, 7×7×7 k-mesh, bands at 81 k-points): 13 s on 16 vCPUs (AMD EPYC).", "Together these used 12 vCPU-minutes."]}}